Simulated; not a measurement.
{"formula": "Sr3ScP3", "space_group": "P2_1/c", "property": "point defect", "of": {"defect": "P vacancy", "site": ["P", "4e", 0.3805, 0.0766, 0.6636]}, "method": {"name": "DD-RSH-CAM supercell at one k-point, with the atoms held where r²SCAN+rVV10 left them after a search in PBEsol, and corrected for its size", "program": "VASP 6.6.1, with our DFT code for the band gap and the permittivities, and pydefect 0.10.1 for the correction", "known_error": "Seven anion vacancies' levels were 0.2 eV from measured ones on average."}, "notes": ["Charges from +3 to −1 were calculated, in a supercell of 56 atoms whose images lie 11.6 Å apart. There, at one mean-value k-point, away from Γ, VASP relaxed 14 defect structures with PBEsol, and then, with r²SCAN+rVV10, the best at each charge that the defect held. A relaxation stops, often at its first step in the second functional, once it is predicted to gain under 4 meV more in the first or 8 meV in the second, and that gain is counted. One that runs out of steps may have up to 50 meV left. The size correction (after Kumagai and Oba) uses a static permittivity of 13.9 to 14.9 by axis. Of three sites it is on the one that is lowest at a charge of +3, by 0.44 and 0.54 eV in PBEsol. Its other charges were started only there, and on another site its levels may differ.", "VASP then ran DD-RSH-CAM on four of the defect's structures and on the perfect cell, with the atoms held. Those are the states that were stable in r²SCAN or might become so, and the hybrid hasn't tested any other charge. The valence-band top is the perfect cell's highest level, moved by r²SCAN's step from its k-point to the true top, and the gap of 2.7 eV is DD-RSH-CAM's by our DFT code. DD-RSH-CAM's share of exact exchange falls from 100% at short range to 15% at long range, which is the inverse of the crystal's electronic permittivity, and is half way between at 0.4 Å.", "The remaining notes are on the crystal's structure and ground state.", "The gap in r²SCAN+rVV10 is typically 20 to 30% too narrow, by our tests."], "caution": "Some of these results are doubtful; see the notes after them.", "values": {"host_band_gap_eV": 2.68, "stable_charges": [3, 2, 1, 0], "transition_levels": [{"charges": "+3/+2", "above_valence_band_eV": 0.3, "below_conduction_band_eV": 2.38}, {"charges": "+2/+1", "above_valence_band_eV": 1.23, "below_conduction_band_eV": 1.45}, {"charges": "+1/0", "above_valence_band_eV": 2.34, "below_conduction_band_eV": 0.34}]}, "structure": {"cell": {"a": 8.717, "b": 7.664, "c": 12.157, "beta": 96.72}, "sites": [["Sr", "4e", 0.0901, 0.1666, 0.1269], ["Sr", "4e", 0.3125, 0.7356, 0.79], ["Sr", "4e", 0.4008, 0.2336, 0.9201], ["Sc", "4e", 0.1716, 0.5882, 0.0486], ["P", "4e", 0.0842, 0.0584, 0.3644], ["P", "4e", 0.2584, 0.6068, 0.5131], ["P", "4e", 0.3805, 0.0766, 0.6636]], "relaxed_in": "r²SCAN+rVV10", "starting_structure": "a calculated one from the Alexandria database"}, "ground_state": {"method": "r²SCAN+rVV10", "program": "our DFT code", "energy_above_hull_meV_per_atom": 33, "magnetic_order": "none"}, "notes_on_the_results": {"notes": ["As the Fermi level rises through the gap, the defect's charge goes from +3 to +2, then +1, then 0. (+3/+2) lies 0.30 eV above the valence-band top and 2.38 eV below the conduction-band bottom. (+2/+1) lies 1.23 eV above the valence-band top and 1.45 eV below the conduction-band bottom. (+1/0) lies 2.34 eV above the valence-band top and 0.34 eV below the conduction-band bottom. No negative state was found to be stable in the gap.", "Counting from the valence-band top, the study from r²SCAN+rVV10's energies, in HSE06's gap of 2.3 eV, has (+3/+2) at 0.09 eV; (+2/+1) at 1.12 eV; (+1/0) at 2.24 eV. That puts (+3/+2) 2.25 eV, (+2/+1) 1.23 eV and (+1/0) 0.11 eV below HSE06's conduction-band bottom.", "At a charge of +3, its nearest Sc (at first 2.50 Å away) moves by under 0.05 Å on average, and its nearest Sr (at first 2.93 Å away) moves about 0.4 Å outwards. At a charge of +2, with one unpaired electron and 53% of the atoms' spin on one Sc, its nearest Sc (at first 2.50 Å away) moves about 0.05 Å inwards, and its nearest Sr (at first 2.93 Å away) moves about 0.1 Å inwards. At a charge of +1, its nearest Sc (at first 2.50 Å away) moves about 0.1 Å inwards, and its nearest Sr (at first 2.93 Å away) moves about 0.35 Å inwards. At a charge of 0, with one unpaired electron and 68% of the atoms' spin on two Sc, its nearest Sc (at first 2.50 Å away) moves about 0.05 Å inwards, and its nearest Sr (at first 2.93 Å away) moves about 0.35 Å inwards.", "That near the valence-band top, and at so high a charge, (+3/+2) may not lie in the gap at all, given the error of the correction for the cell's size.", "The remaining notes are on the crystal's structure and ground state.", "The crystal lies 33 meV per atom above another structure of this formula, one built by analogy with a form of Sr₃InP₃, in space group Pnma."]}, "run_times": {"this_property": ["Our DFT code, r²SCAN DFPT permittivity and Born charges with their ground state (28 atoms, 18 k-points, further k-points of its own for the field's response): 67 s on 16 vCPUs (Intel Xeon).", "Our DFT code, RPA@r²SCAN dielectric matrix at one q-point with its ground state (28 atoms, 1 k-point, 3,365 empty bands, 100 eV screening cutoff): 3.1 min on 16 vCPUs (Intel Xeon).", "Our DFT code, DD-RSH-CAM single point (28 atoms, 12 k-points): 2.4 min on 32 vCPUs (Intel Xeon).", "Our DFT code, DD-RSH-CAM's screened stand-in single point with band energies (28 atoms, 12 k-points, bands at 3 k-points): 5.0 min on 32 vCPUs (Intel Xeon).", "Our DFT code, r²SCAN single point (28 atoms, 18 k-points): 25 s on 4 vCPUs (Intel Xeon).", "Our DFT code, r²SCAN single point (28 atoms, 48 k-points): 15 s on 16 vCPUs (AMD EPYC).", "Our DFT code, r²SCAN single point with band energies, 4 runs (28 atoms): from 14 s (18 k-points, bands at 24 k-points) to 28 s (18 k-points, bands at 58 k-points) on 16 vCPUs, summing to 77 s.", "Our DFT code, HSE06 single point with band energies (28 atoms, 12 k-points, bands at 3 k-points): 4.4 min on 32 vCPUs (Intel Xeon).", "Our DFT code, r²SCAN DFPT Γ-point phonons, permittivity and Born charges with their ground state (28 atoms, 18 k-points, further k-points of its own for the field's response): 5.0 min on 16 vCPUs (Intel Xeon).", "pydefect, finite-size charge corrections, 18 runs: 2 s each on 4 vCPUs, summing to 36 s.", "Its runs, timed or not, include those on the perfect crystal, and the semilocal search for the defect's structures."]}}